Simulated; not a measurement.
{"formula": "La2Pd5Si", "space_group": "I4mm", "property": "Bader charges", "method": {"name": "r²SCAN, with Bader's analysis of the density", "program": "our DFT code", "known_error": "In our tests on over 100 crystals, our DFT code's and VASP's mean charges of an element differed by 0.01 e in the median, and by about 0.3 e at most, in perchlorates, where our DFT code's match a calculation with all the electrons."}, "notes": ["A Bader charge is not an oxidation state: in a salt it's usually smaller, and in an alloy it also counts how the atoms share the space.", "Our own script averages the atoms' charges, and gives any maximum of the density on a bond between two like atoms of a non-metal or metalloid to those atoms.", "Electrons between the atoms, as in an electride, count as an atom's unless the density has a maximum there."], "structure": {"cell": {"a": 6.108, "c": 8.905}, "sites": [["La", "4b", 0, 0.5, 0], ["Pd", "2a", 0, 0, 0.0325], ["Pd", "8c", 0.2273, 0.2273, 0.2528], ["Si", "2a", 0, 0, 0.7622]], "relaxed_in": "r²SCAN", "starting_structure": "a calculated one from the Alexandria database"}, "values": {"mean_charges_e": {"La": 1.63, "Pd": -0.78, "Si": 0.65}, "mean_basin_volumes_Å3": {"La": 21.3, "Pd": 21.7, "Si": 15.0}}, "ground_state": {"method": "r²SCAN", "program": "our DFT code", "energy_above_hull_meV_per_atom": 78, "magnetic_order": "none"}, "run_times": {"this_property": ["Our DFT code, r²SCAN single point with Bader charges (8 atoms, 8×8×8 k-mesh): 41 s on 4 vCPUs (Intel Xeon)."]}}